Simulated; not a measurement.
{"formula": "Zr6CoAu2", "space_group": "P-62m", "property": "electric field gradients and quadrupole couplings", "method": {"name": "r²SCAN", "program": "dft", "known_error": "These runs use's own PAW data, which differ from the ground state's."}, "notes": ["The gradients are for atoms at rest. Vzz is the tensor's principal value of largest size. A coupling is the size of eQVzz/h, for the isotope's tabulated quadrupole moment Q (Stone, IAEA, INDC(NDS)-0833, 2021). A site's number counts its element's sites in the structure's order.", "Spin–orbit coupling is left out, which can move the gradients at and beside Au. In our tests it moved some heavy elements' by next to nothing, and Bi's in Bi₂Se₃ by over half.", "The remaining notes are on the crystal's structure and ground state.", "r²SCAN puts the magnetic metals Cr, Fe and Co too low in energy beside many of their compounds, so one that has been made can seem unstable, most of all where that element is among its competing phases."], "caution": "Some of these results are doubtful; see the notes after them.", "structure": {"cell": {"a": 7.88, "c": 3.382}, "sites": [["Zr", "3f", 0.4015, 0, 0], ["Zr", "3g", 0.7599, 0, 0.5], ["Co", "1a", 0, 0, 0], ["Au", "2d", "1/3", "2/3", 0.5]], "relaxed_in": "r²SCAN", "starting_structure": "a calculated one from the Alexandria database"}, "values": {"sites": {"Zr1": {"Vzz_1e21_V_per_m2": -4.91, "asymmetry": 0.23, "isotope": "91Zr", "quadrupole_coupling_size_MHz": 20.9, "highest_NQR_line_MHz": 6.21}, "Zr2": {"Vzz_1e21_V_per_m2": 4.89, "asymmetry": 0.04, "isotope": "91Zr", "quadrupole_coupling_size_MHz": 20.8, "highest_NQR_line_MHz": 6.24}, "Co": {"Vzz_1e21_V_per_m2": 6.78, "asymmetry": 0.0, "isotope": "59Co", "quadrupole_coupling_size_MHz": 68.9, "highest_NQR_line_MHz": 14.8}, "Au": {"Vzz_1e21_V_per_m2": 31.0, "asymmetry": 0.0, "Vzz_axis": "along c", "isotope": "197Au", "quadrupole_coupling_size_MHz": 410, "highest_NQR_line_MHz": 205}}}, "ground_state": {"method": "r²SCAN", "program": "dft", "energy_above_hull_meV_per_atom": 49, "magnetic_order": "none"}, "notes_on_the_results": {"notes": ["By Löwdin's projections in the DFT code, Au's d orbitals hold 9.50 electrons, and dxy + dx²−y² − (dxz + dyz)/2 − dz² is −0.06, with z along the axis of Vzz. These counts move charge from anions to cations, so they compare only between sites with like neighbours, and to about 0.03 electron. A positive imbalance makes Vzz more positive, but uneven p orbitals, which aren't counted, often outweigh it.", "The gradient at Au is less sure than the known error says. Those of linear gold(I) were 11 to 38% too small, and those of square-planar gold(III) up to 1.9 mm/s off, most of all where the measured one is near zero.", "At Zr1, Zr2 and Co, a coarser mesh of k-points may change the gradient by up to a quarter, or by 0.04 × 10²¹ V/m² where it is small."]}, "run_times": {"this_property": ["r²SCAN single point with electric field gradients (9 atoms, 2,904 k-points): 4.6 min on 4 vCPUs (Intel Xeon).", "r²SCAN single point with electric field gradients on a coarser k-mesh as a check (9 atoms, 1,216 k-points): 60 s on 4 vCPUs (Intel Xeon).", "r²SCAN single point (9 atoms, 735 k-points): 37 s on 4 vCPUs (AMD EPYC).", "Together these used 25 vCPU-minutes."]}}